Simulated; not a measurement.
{"formula": "ZrGeTe4", "space_group": "Cmc2_1", "property": "relaxed structure and ground state", "method": {"name": "LDA", "program": "dft", "in_general": "The crystal is relaxed with density functional theory in a plane-wave PAW code, using LDA, the local density approximation, with spin. DFT starts from a learned potential's guess (PET-MAD or PET-OMat) where that lies near the starting structure, and from the starting structure too where the guess goes far. A few collinear magnetic orders are tried wherever a moment survives, and the relaxation keeps the starting symmetry unless such an order lowers it. All this is at 0 K, for perfectly ordered crystals, without zero-point energy, spin–orbit coupling, a Hubbard U or long-range dispersion forces.", "caveats": ["Spin–orbit coupling, which is left out, may narrow or close this gap. In our tests on 257 tellurides, pooled over methods from PBE and r²SCAN to hybrids and G₀W₀, it took 0.2 eV off the gap in the median, and up to 0.6.", "Its PAW files were made for PBE, and in tests two programs' LDA formation energies typically differed by 0.01 eV per atom, and by 0.02 in oxides."]}, "structure": {"cell": {"a": 3.93, "b": 15.649, "c": 10.815}, "sites": [["Zr", "4a", 0, 0.1498, 0], ["Ge", "4a", 0, 0.2709, 0.1888], ["Te", "4a", 0, 0.1174, 0.7254], ["Te", "4a", 0, 0.2204, 0.4261], ["Te", "4a", 0, 0.4001, 0.6902], ["Te", "4a", 0, 0.4868, 0.4684]], "relaxed_in": "LDA", "starting_structure": "a measured one from the Crystallography Open Database", "before_relaxation": {"space_group": "Cmc2_1", "cell": {"a": 3.979, "b": 15.93, "c": 10.996}, "sites": [["Zr", "4a", 0, 0.1516, 0], ["Ge", "4a", 0, 0.2722, 0.1904], ["Te", "4a", 0, 0.1187, 0.7267], ["Te", "4a", 0, 0.221, 0.4236], ["Te", "4a", 0, 0.4, 0.6875], ["Te", "4a", 0, 0.4846, 0.4709]]}}, "values": {"volume_Å3_per_atom": 27.71, "density_g_per_cm3": 6.73, "formation_energy_eV_per_atom": -0.52, "band_gap_eV": 0.1, "least_direct_gap_eV": 0.19, "magnetic_order": "none"}, "measured": ["Measured at 150 K: a = 3.979 Å, b = 15.930 Å and c = 10.996 Å (Lee et al., Acta Crystallographica E, 2007; COD 2215468). The relaxed volume is 4.6% smaller. In the measured cell, the relaxed fractional coordinates put every atom within 0.05 Å of its measured place."], "notes_on_the_results": {"notes": ["Relaxed ZrGeTe₄: space group Cmc2_1, 12 atoms in the primitive cell, 27.71 Å³ per atom, 6.73 g/cm³", "Neighbours: Zr has 1 Ge at 2.78 Å and 7 Te at 2.92 to 3.01 Å. Ge has 7 Te (3 at 2.66 to 2.69 and 4 at 3.32 to 3.46 Å) and 1 Zr at 2.78 Å. Te1 has 2 Ge at 2.66 Å (95° apart) and 1 Zr at 3.01 Å. Te2 has 3 Ge (1 at 2.69 and 2 at 3.46 Å) and 2 Zr at 2.94 Å. Te3 has 1 Te at 2.76 Å, 2 Zr at 2.95 Å and 2 Ge at 3.32 Å. Te4 has 1 Te at 2.76 Å and 2 Zr at 2.92 Å. The shortest Zr–Zr distance is 3.93 Å and Ge–Ge 3.93 Å.", "The strongest bonds, judged by their lengths, form layers, and the shortest contact between those is Te–Te at 3.49 Å.", "DFT ends in this structure both from the starting structure and from a learned potential's guess.", "Formation energy: −0.520 eV per atom, from ω-Zr (space group P6/mmm; LDA puts this form 15 meV per atom lower than hcp Zr), Ge (space group Fd-3m) and trigonal Te (space group P3_121).", "Magnetism: no moments survive from a start with parallel spins.", "Band gap (LDA): 0.10 eV, indirect, from the zone-boundary point k = (0, 1, 0) to the zone-boundary point k = (0, 0, 0.5). The least direct gap is 0.19 eV, at the zone-boundary point k = (0, 1, 0). Spin–orbit coupling, which is left out, may narrow or close this gap. In our tests on 257 tellurides, pooled over methods from PBE and r²SCAN to hybrids and G₀W₀, it took 0.2 eV off the gap in the median, and up to 0.6. Here k is in the reciprocal axes of the conventional cell."]}, "run_times": {"this_calculation": ["LDA single point, 6 runs (12 atoms): from 7 s (40 k-points, light settings) to 46 s (160 k-points) on 4 vCPUs, summing to 2.4 min.", "LDA relaxation, 3 runs (12 atoms): from 29 s (48 k-points, 6 steps) to 54 s (81 k-points, 9 steps) on 4 vCPUs, summing to 1.9 min.", "LDA relaxation (12 atoms, 120 k-points, 2 steps): 13 s on 16 vCPUs (Intel Xeon).", "LDA single point with band energies (12 atoms, 80 k-points, bands at 99 k-points): 19 s on 16 vCPUs (AMD EPYC).", "LDA single point with band energies, 2 runs (12 atoms, 80 k-points): 23 s (bands at 4 k-points) and 30 s (bands at 19 k-points) on 4 vCPUs (Intel Xeon).", "Together these used 29 vCPU-minutes."]}}